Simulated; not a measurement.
{"series": "Loss of Me from MMe2Cl as a radical, in the gas", "what_changes": "the central atom, M", "about": "These values are gathered from the members' own records, and the series may have further members that aren't given here. A pair of members is compared in the methods that have both. The methods disagree on it if two put it in opposite orders, each by more than any stated margin, and it's otherwise too close to tell if one is within that margin. Signs are counted likewise. A percentage is null where the mean size is within the margin. Agreement between methods doesn't show that they're right.", "quantities": [{"quantity": "the reaction's enthalpy at 298 K, in kJ/mol", "methods_and_checks": ["Single points, in Gaussian bases, on PBE0-D3(BJ) structures, with shared vibrational and spin–orbit terms. CCSD(T) is in a triple-zeta basis, with MP2's correction to quadruple zeta. A member may never have been made. The check that follows covers only the members that are marked as within it. On 36 measured main-group bond enthalpies (nearly all to H, halogens or alkyls, and none of them to Ga or In), ωB97M-V is off by a mean of 10 kJ/mol (3.1%), and passes the marks that were set beforehand."], "members": [{"member": "BMe2Cl", "ωB97M-V": 446.9, "PBE0-D3(BJ)": 427.8, "r²SCAN-D4": 405.8, "ωB97M(2)": 444.1, "CCSD(T)": 434.0}, {"member": "AlMe2Cl", "ωB97M-V": 356.0, "PBE0-D3(BJ)": 333.0, "r²SCAN-D4": 320.3, "ωB97M(2)": 351.9, "CCSD(T)": 345.3}, {"member": "GaMe2Cl", "ωB97M-V": 313.7, "PBE0-D3(BJ)": 304.2, "r²SCAN-D4": 288.8, "ωB97M(2)": 319.0, "CCSD(T)": 316.8}, {"member": "InMe2Cl", "ωB97M-V": 266.0, "PBE0-D3(BJ)": 252.3, "r²SCAN-D4": 234.4, "ωB97M(2)": 266.8, "CCSD(T)": 260.7}], "agreement": {"margin": 4.0, "all methods": {"on_each_member's_sign": {"agree": 4, "disagree": 0}, "on_each_pair's_order": {"agree": 6, "disagree": 0}}, "PBE0-D3(BJ) against ωB97M-V": {"on_each_member's_sign": {"agree": 4, "disagree": 0}, "on_each_pair's_order": {"agree": 6, "disagree": 0}, "mean_difference": -16.3, "mean_absolute_difference_as_percent_of_the_mean_size": 4.7, "mean_absolute_difference_in_changes_between_members_as_percent_of_their_mean_size": 7.8}, "r²SCAN-D4 against ωB97M-V": {"on_each_member's_sign": {"agree": 4, "disagree": 0}, "on_each_pair's_order": {"agree": 6, "disagree": 0}, "mean_difference": -33.3, "mean_absolute_difference_as_percent_of_the_mean_size": 9.6, "mean_absolute_difference_in_changes_between_members_as_percent_of_their_mean_size": 9.0}, "ωB97M(2) against ωB97M-V": {"on_each_member's_sign": {"agree": 4, "disagree": 0}, "on_each_pair's_order": {"agree": 6, "disagree": 0}, "mean_difference": -0.2, "mean_absolute_difference_as_percent_of_the_mean_size": 0.9, "mean_absolute_difference_in_changes_between_members_as_percent_of_their_mean_size": 5.4}, "CCSD(T) against ωB97M-V": {"on_each_member's_sign": {"agree": 4, "disagree": 0}, "on_each_pair's_order": {"agree": 6, "disagree": 0}, "mean_difference": -6.45, "mean_absolute_difference_as_percent_of_the_mean_size": 2.3, "mean_absolute_difference_in_changes_between_members_as_percent_of_their_mean_size": 9.1}}}, {"quantity": "the length of the bond that breaks, in Å", "methods_and_checks": ["Relaxed in PBE0-D3(BJ), in the DFT code. On 33 measured gas-phase bond lengths, PBE0-D3(BJ) is off by a mean of 0.009 Å (0.5%), and passes the marks that were set beforehand."], "members": [{"member": "BMe2Cl", "PBE0-D3(BJ)": 1.557}, {"member": "AlMe2Cl", "PBE0-D3(BJ)": 1.941}, {"member": "GaMe2Cl", "PBE0-D3(BJ)": 1.942}, {"member": "InMe2Cl", "PBE0-D3(BJ)": 2.135}]}]}